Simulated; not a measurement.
{"formula": "Ag2CuBr4", "space_group": "I-42m", "property": "effective masses", "method": {"name": "r²SCAN+rVV10 without spin–orbit coupling or phonons, as the bare bands' conductivity masses, averaged over each edge's carriers at 300 K", "program": "The DFT code and BoltzTraP2 26.3.1"}, "notes": ["A carrier's mass is the harmonic mean over directions.", "The distance to the next band is the least at one k-point, among the states within 0.1 eV of the edge.", "The masses are averaged over magnetic domains.", "The moments are held in their order, which a real crystal may have lost at 300 K. Another order, even of nearly the same energy, can halve or double a heavy mass.", "The remaining notes are on the crystal's structure and ground state.", "r²SCAN binds monovalent Cu in halides too weakly against divalent Cu and the metal, by 0.3 to 0.5 eV for each Cu atom in our tests against measurement. So it makes the real CuCl, CuBr and CuI unstable, and halides with less Cu too stable.", "Without a U, the gap in r²SCAN+rVV10 of a compound with moments on an open d shell can be several times too narrow.", "r²SCAN+rVV10 can choose the wrong magnetic order, or give one to a crystal that really has none."], "caution": "Some of these results are doubtful; see the notes after them.", "structure": {"cell": {"a": 6.77, "c": 8.035}, "sites": [["Ag", "4d", 0, 0.5, 0.25], ["Cu", "2a", 0, 0, 0], ["Br", "8i", 0.2383, 0.2383, 0.0901]], "relaxed_in": "r²SCAN+rVV10", "starting_structure": "a calculated one from the Alexandria database"}, "values": {"electron_mass_mₑ": 9.8, "electron_masses_by_direction_mₑ": {"in the ab plane": 7.7, "along c": 21}, "electron_density_of_states_mass_mₑ": 9.0, "effective_density_of_conduction_states_at_300_K_per_cm3": 6.7e+20, "distance_to_the_next_conduction_band_of_its_spin_eV": 1.89, "hole_mass_mₑ": 1.1, "hole_masses_by_direction_mₑ": {"in the ab plane": 1.1, "along c": 1.2}, "hole_density_of_states_mass_mₑ": 1.0, "effective_density_of_valence_states_at_300_K_per_cm3": 2.6e+19, "distance_to_the_next_valence_band_of_its_spin_eV": 0.13}, "ground_state": {"method": "r²SCAN+rVV10", "program": "dft", "energy_above_hull_meV_per_atom": 49, "magnetic_order": "antiferromagnetic"}, "notes_on_the_results": {"notes": ["The gap of these bands, 0.34 eV, is well under HSE06's, 1.44, but HSE06 can overstate the gaps of such compounds, so either may be the nearer.", "The magnetic cell is twice as large as the crystal's primitive cell. That folds the bands, so the next band can be the same one, brought from another wavevector.", "The remaining notes are on the crystal's structure and ground state.", "The crystal's relaxation moved far from the starting structure."], "on_the_method": {"known_error": "We have no test on magnets or on bands as narrow as its electrons', whose masses depend strongly on the functional, and whose real carriers often hop as small polarons."}}, "run_times": {"this_property": ["r²SCAN+rVV10 single point with band energies, 5 runs (14 atoms, 96 k-points, spin-polarised): from 24 s (bands at 32 k-points) to 1.9 min (bands at 256 k-points) on 16 vCPUs, summing to 6.9 min.", "BoltzTraP2, band interpolation and Boltzmann transport (14 atoms, 14 bands, 439 irreducible k-points): 8 s on 4 vCPUs (AMD EPYC).", "Together these used 1.9 vCPU-hours."]}}